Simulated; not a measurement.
{"formula": "BaAl2(P2O7)2", "space_group": "P-1", "property": "point defect", "of": {"defect": "interstitial O"}, "method": {"name": "r²SCAN supercell at one k-point, searched from several starting structures in PBEsol, corrected for its size, and set against HSE06's band edges", "program": "VASP 6.6.1, with our DFT code for the band edges and the permittivity, and pydefect 0.10.1 for the correction", "known_error": "This sort of defect wasn't checked systematically, but donors' levels deeper than 0.1 eV were 0.4 eV from measured ones on average, and anion vacancies' 0.6 eV, and localised holes were up to 0.8 eV too deep; formation energies were 0.5 eV off for Schottky and Frenkel pairs, nearly all in halides, and a like calculation of neutral oxygen vacancies was 0.8 eV off."}, "notes": ["Charges from +2 to −2 were calculated, in a supercell of 84 atoms whose images lie 9.6 Å apart. There, at one mean-value k-point, away from Γ, VASP relaxed 16 defect structures with PBEsol, and then, with r²SCAN, the best at each charge that the defect held. A relaxation stops, often at its first step in the second functional, once it is predicted to gain under 4 meV more in the first or 8 meV in the second, and that gain is counted. One that runs out of steps may have up to 50 meV left. The size correction (after Kumagai and Oba) uses a static permittivity of 5.5 to 7.7 by axis.", "The remaining notes are on the crystal's structure and ground state.", "The gap in r²SCAN is typically 20 to 30% too narrow, by our tests."], "caution": "Some of these results are doubtful; see the notes after them.", "structure": {"cell": {"a": 6.041, "b": 6.088, "c": 7.778, "alpha": 96.59, "beta": 102.3, "gamma": 104.67}, "sites": [["Ba", "1a", 0, 0, 0], ["Al", "2i", 0.3775, 0.6907, 0.2293], ["P", "2i", 0.1808, 0.4648, 0.8073], ["P", "2i", 0.4881, 0.2444, 0.3372], ["O", "2i", 0.0747, 0.6762, 0.2627], ["O", "2i", 0.2259, 0.6382, 0.9772], ["O", "2i", 0.2464, 0.6144, 0.6593], ["O", "2i", 0.3238, 0.3692, 0.2371], ["O", "2i", 0.3328, 0.3001, 0.8288], ["O", "2i", 0.4293, 0.0077, 0.2225], ["O", "2i", 0.4789, 0.2409, 0.5271]], "relaxed_in": "r²SCAN", "starting_structure": "a guess, made by putting other elements into another crystal's structure, and relaxing or resizing it with learned potentials"}, "values": {"host_band_gap_eV": 7.47, "stable_charges": null, "transition_levels": [{"charges": "+1/0", "above_valence_band_eV": null, "below_conduction_band_eV": null}, {"charges": "0/-1", "above_valence_band_eV": null, "below_conduction_band_eV": null}, {"charges": "-1/-2", "above_valence_band_eV": 3.83, "below_conduction_band_eV": 3.64, "kind": "hole localised at the defect"}], "formation_energy_with_fermi_level_at_valence_band_top_eV": {"+1": 1.91, "0": null, "-1": 5.45, "-2": 9.28}, "formation_energy_with_fermi_level_in_mid_gap_eV": 1.71, "growth_for_these_energies": {"favours_the_defect": "most", "chemical_potentials_from_elements_at_0_K_eV": {"O": -1.1}, "in_equilibrium_with": ["O₂ gas at 1000 K and 1 bar"]}, "opposite_growth": {"chemical_potentials_from_elements_at_0_K_eV": {"O": -3.42}, "in_equilibrium_with": ["elemental P", "solid AlPO₄ from the Materials Project", "solid Ba₂P₂O₇ from the Materials Project"], "adds_to_formation_energy_eV": 2.32}, "unpaired_electrons": {"+1": 1, "0": 0, "-1": 1, "-2": 0}, "capture_of_a_carrier": {"charge_before": -1, "captures": "electron", "zero_phonon_line_eV": 3.64, "relaxation_energy_eV": 1.68, "mean_phonon_energy_meV": 81, "huang_rhys_factor": null, "classical_barrier_to_nonradiative_capture_eV": 0.57, "emission_peak_if_radiative_eV": 1.96, "emission_width_at_300_K_eV": 0.91}}, "ground_state": {"method": "r²SCAN", "program": "our DFT code", "energy_above_hull_meV_per_atom": 0, "magnetic_order": "none"}, "notes_on_the_results": {"notes": ["Aligned by the mean electrostatic potential, HSE06's valence-band top lies 0.88 eV below r²SCAN's, and its conduction-band bottom 0.27 eV above r²SCAN's, whose gap is 6.32 eV with the supercell's settings. Unless it is said below, a deep level stays put while those edges move, so its depth changes by that edge's shift.", "The charges' crossing (+1/−2) lies 2.46 eV above the valence-band top. At the level (−1/−2) the hole is localised on a single O (one with 1 Ba and 1 P neighbours). Its energy is taken from the orbital that it empties, in the distorted cell with that orbital filled, since r²SCAN would spread it out, and moves with the valence-band top from r²SCAN to HSE06.", "At a charge of −2, it has 1 P at 1.50 Å, and one P atom has moved 0.9 Å towards it. At a charge of +1, with one unpaired electron and 78% of the atoms' spin on one O, it has 1 O at 1.35 Å. At a charge of −1 the defect has the localised hole. 70% of its orbital is on one O, with 23% on another O nearby. The first O's bond to P, of 1.50 Å, lengthens by 0.08 Å, and its bond to Ba, of 2.62 Å, lengthens by 0.14 Å. The O moves 0.18 Å relative to those neighbours.", "At a charge of 0 it or the atoms near it can rearrange, but the best such structure that was found misses being stable by 0.18 eV where it comes nearest: it has 1 O at 1.45 Å and 1 P at 1.56 Å, and one O atom has moved 0.9 Å away from it.", "From its element at 0 K, whatever else that would form, it costs 1.10 eV less.", "At a charge of −1 the defect can capture an electron from the conduction-band bottom, which frees 3.64 eV. The atoms then move, by 5.9 amu^½ Å in mass-weighted distance, and give 1.68 eV to phonons, so the emission peaks at 1.96 eV. Of that relaxation, 0.50 eV is the correction for the cell's size, mostly for the ions' polarisation beyond it. The motion and its forces are only those within the cell. By the forces that set off that motion, the phonons' mean energy is 81 meV, and so the Huang–Rhys factor is 21. That makes the band 0.87 eV wide at half its height in the cold, and 0.91 eV at 300 K. The two states' parabolas cross 0.57 eV up, which is the classical barrier to capture without light. Any error in HSE06's gap passes into these energies. Stiff modes rule the phonons' mean energy, and far softer ones the atoms' motion, so that Huang–Rhys factor can't be trusted. The electron is taken from its band's edge, though by this method it first traps itself in this crystal, by 0.94 eV, which would lower the zero-phonon line by as much. In our tests in GaN, this method's emission peaks were 0.15 to 0.9 eV too low.", "The closed shell at a charge of 0 came out unstable beside a stable open one, from whose structure it wasn't started. So a lower form or spin of it may have been missed, and its energy and levels aren't settled. By this method a hole also traps itself in the perfect crystal, by 0.91 eV, so no more than the rest of its depth binds it to the defect.", "These numbers aren't settled, and are only for information. The charges that came out stable are +1, −1 and −2. With the Fermi level at the valence-band top, the formation energy came out at 3.86 eV at a charge of 0. Counted from the valence-band top, the runs put the level (+1/−1) at 1.77 eV.", "O₂ is taken as no richer than at 1000 K and 1 bar, and all else is at 0 K. With the Fermi level less than 2.83 eV below the conduction-band bottom its energy is below zero, so it would form until it had pushed the Fermi level back.", "Each charge's spin was chosen at a k-point that splits degenerate levels, and in PBEsol unless another came close there, so a higher one may be the true one. Only its likeliest places were calculated, so a lower one may have been missed. Only the nearest neighbours are listed, so longer bonds may be left out. HSE06 often makes so wide a gap too narrow, by a few tenths of an eV or, in the widest, by over 2 eV, so levels may lie further from one edge or both than is given, and one just inside the true gap may be missed. The edges' error also passes into the formation energies of charged states, and of those with a shallow or localised carrier."]}, "run_times": {"this_property": ["Our DFT code, r²SCAN single point (21 atoms, 45 k-points): 14 s on 4 vCPUs (AMD EPYC).", "Our DFT code, HSE06 single point with band energies (21 atoms, 18 k-points, bands at 2 k-points): 75 s on 16 vCPUs (AMD EPYC).", "Our DFT code, r²SCAN single point with band energies (21 atoms, 80 k-points, bands at 4 k-points): 8 s on 16 vCPUs (AMD EPYC).", "Our DFT code, r²SCAN DFPT Γ-point phonons, permittivity and Born charges with their ground state (21 atoms, 45 k-points, further k-points of its own for the field's response): 46 s on 16 vCPUs (AMD EPYC).", "pydefect, finite-size charge corrections, 22 runs: 2 to 4 s each on 4 vCPUs (AMD EPYC), summing to 60 s.", "Its runs, timed or not, include those on the perfect crystal, and any on an element, but not those behind its hull of competing phases."]}}